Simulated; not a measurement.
{"material": "amorphous As₂₈Se₇₂", "family": "selector and phase-change alloys", "design": {"base": "Se", "second": "As", "second_percent": 28, "third": null, "third_percent": 0, "fourth": null, "fourth_percent": 0}, "nominal_atomic_percent": {"As": 28.0, "Se": 72.0}, "method": "One cell of this glass, which learned potentials quenched from the melt and DFT then relaxed. One cell's values scatter about the glass's. The melts were cooled under a load, which was chosen to bring six trial glasses near their measured densities. So fast a quench leaves more disorder than a real glass has, and the composition may really crystallise or unmix. VASP then calculated the cells in r²SCAN+rVV10 at one k-point, without spin. A cell counts as relaxed if no force is over 0.15 eV/Å. A learned potential proposes how the ions follow a strain or a field, and directions in which it slides are pinned. That can leave one cell's modulus a fifth too high. The moduli are Voigt's averages, an upper bound. Neighbours are counted within 0.4 Å of the sum of their covalent radii but not across four-membered rings, and their means are over the atoms. The mean bond length averages each kind of bond's median. The formation energy is from the elements' crystals and molecules, whose runs had their own cutoff and k-meshes, with no correction. The electrons' responses are plain r²SCAN's. The spectrum is of independent electrons on a finer mesh, with the empty bands raised by HSE06's shift. Tauc's line is fitted where α is 100,000 to 400,000 per cm. The index is at 1550 nm, from that spectrum alone. The index leaves out the defects' absorption, below the Tauc gap or under 0.25 eV in r²SCAN. A nearly gapless cell's index can be a fifth from the others'.", "check_against_measurements": {"summary": "Against measurements on chalcogenide films and glasses, this method's mean error, and its root-mean-square error in a change, were: density 3% low and 4% (32 cases, and 1 with no value); Young's modulus 14% low and 20% (32 cases); index 7% high and 11% (18 cases); dielectric constant κ 4% high and 24% (8 cases, and 2 with no value); Tauc gap 22% low and 29% (27 cases). Over amorphous materials of all sorts, they were 1% high and 2% for 50 bond lengths, and 1% high and 13% for 53 coordination numbers. Between like materials the Tauc gap did no better than predicting no change. There were too few cases to judge dielectric constant κ. No formation energy or thermal conductivity was compared.", "properties": {"density": {"bar": "met", "least_change_taken_as_resolved": "10%"}, "Young's modulus": {"bar": "missed, with an error in a change of 20%, against a bar of 13% and 44% for predicting no change", "least_change_taken_as_resolved": "22%"}, "refractive index": {"bar": "missed, with an error in a change of 11%, against a bar of 3.5% and 22% for predicting no change", "least_change_taken_as_resolved": "13%"}, "mean bond length": {"bar": "missed, with an error in a change of 2.7% among films, against a bar of 2% and 22% for predicting no change", "least_change_taken_as_resolved": "4%"}, "mean coordination number": {"bar": "missed, with an error in a change of 13% (15% among films), against a bar of 10% and 69% for predicting no change", "least_change_taken_as_resolved": "17%"}}, "failed": {"Tauc gap, between like materials": "an error in a change of 29%, against a bar of 9% and 24% for predicting no change"}}, "atoms_in_the_cell": {"As": 28, "Se": 72}, "density_g_per_cm3": 4.37, "youngs_modulus_gpa": 15.106, "mean_coordination": 2.3, "mean_bond_length_angstrom": 2.412, "formation_energy_ev_per_atom": 0.004, "refractive_index": 2.823, "tauc_gap_ev": 1.589, "bulk_modulus_gpa": 12.548, "shear_modulus_gpa": 5.813, "hse06_gap_between_levels_at_gamma_ev": 0.6, "failures": ["It gave no response to a field. Its ε∞ was very uneven or far too large, as a level in the gap can make it, and is left out."], "structure_from_the_learned_potential": {"cubic_cell_side_angstrom": 14.309, "positions_angstrom": {"As": [[14.186, 2.118, 1.159], [8.769, 7.476, 6.509], [12.141, 13.358, 3.079], [9.839, 11.841, 11.241], [3.849, 12.944, 3.218], [8.767, 13.083, 2.199], [6.459, 4.606, 10.085], [10.896, 0.795, 0.462], [0.166, 3.731, 8.251], [2.914, 13.323, 12.46], [8.244, 13.145, 5.837], [6.403, 12.082, 12.47], [1.881, 0.425, 5.613], [10.749, 13.924, 8.375], [2.923, 8.692, 13.641], [9.5, 5.54, 3.368], [1.771, 5.42, 0.834], [14.009, 13.733, 7.64], [13.586, 8.52, 2.466], [1.076, 9.183, 10.983], [9.689, 9.656, 13.651], [1.979, 6.392, 6.324], [11.481, 5.337, 9.652], [5.696, 5.997, 2.398], [10.156, 2.952, 11.684], [6.801, 3.257, 0.766], [13.341, 11.785, 10.365], [3.287, 5.007, 8.997]], "Se": [[5.088, 10.909, 7.515], [11.745, 13.278, 11.549], [9.742, 0.613, 6.405], [8.459, 4.977, 0.172], [12.149, 12.289, 7.233], [13.59, 3.993, 2.595], [12.092, 3.036, 10.245], [7.238, 11.281, 1.478], [1.944, 0.119, 3.224], [2.418, 6.39, 3.967], [5.544, 6.316, 6.985], [9.237, 3.647, 4.837], [0.772, 11.632, 1.33], [10.387, 4.408, 1.397], [4.623, 13.146, 6.77], [11.416, 8.52, 3.462], [7.406, 14.181, 3.86], [1.35, 12.498, 6.397], [7.814, 7.586, 8.701], [9.08, 12.323, 8.967], [13.82, 8.821, 7.898], [1.53, 3.228, 14.088], [8.106, 9.655, 5.609], [10.741, 8.62, 7.293], [12.53, 2.259, 13.774], [1.47, 2.263, 11.077], [4.127, 7.934, 2.134], [6.238, 9.206, 4.337], [13.067, 9.128, 0.127], [7.094, 10.252, 11.029], [8.12, 8.457, 12.239], [13.853, 1.054, 5.792], [6.779, 3.432, 3.128], [1.019, 5.57, 9.612], [10.249, 11.936, 3.674], [13.67, 5.713, 1.027], [3.483, 12.946, 10.163], [9.917, 8.516, 9.538], [3.499, 9.211, 11.377], [12.313, 9.684, 10.541], [5.288, 14.187, 1.753], [11.184, 7.809, 13.899], [11.127, 3.869, 6.3], [5.857, 13.012, 10.287], [1.899, 2.086, 8.752], [5.189, 4.982, 0.239], [4.438, 7.171, 8.919], [2.149, 6.463, 13.029], [12.09, 13.006, 0.68], [8.455, 13.349, 12.58], [4.4, 0.899, 12.723], [0.383, 8.142, 5.809], [5.178, 8.556, 0.077], [6.072, 4.113, 7.731], [6.769, 2.277, 10.593], [4.33, 9.53, 5.845], [9.815, 4.919, 7.963], [1.373, 10.038, 8.759], [8.967, 2.045, 9.817], [0.83, 0.183, 11.862], [11.102, 1.25, 2.824], [9.872, 5.351, 11.452], [8.611, 9.398, 1.498], [3.043, 11.259, 1.635], [0.59, 11.251, 12.171], [4.215, 4.76, 3.812], [4.262, 4.314, 11.065], [11.494, 6.364, 4.489], [6.584, 0.053, 7.139], [3.758, 1.309, 0.61], [0.828, 4.282, 6.023], [13.994, 10.823, 3.236]]}}, "structure_relaxed_by_dft": {"cubic_cell_side_angstrom": 14.354, "positions_angstrom": {"As": [[14.219, 2.085, 1.229], [8.398, 7.347, 6.845], [12.026, 13.296, 3.171], [9.734, 12.03, 11.366], [4.016, 12.993, 3.077], [8.644, 13.066, 2.161], [6.607, 4.711, 9.958], [10.879, 0.741, 0.517], [0.162, 3.929, 8.319], [2.834, 13.543, 12.387], [8.233, 13.108, 5.846], [6.282, 12.084, 12.413], [2.038, 0.509, 5.481], [10.957, 13.73, 8.207], [2.821, 8.703, 13.737], [9.511, 5.526, 3.544], [1.732, 5.403, 0.864], [14.087, 13.658, 7.388], [13.518, 8.57, 2.585], [0.937, 9.449, 11.025], [9.614, 9.644, 13.851], [2.054, 6.435, 6.293], [11.862, 4.856, 9.96], [5.836, 6.182, 2.31], [10.156, 2.502, 11.631], [6.851, 3.326, 0.782], [13.129, 11.974, 10.512], [3.352, 5.249, 8.897]], "Se": [[5.016, 10.927, 7.46], [11.585, 13.525, 11.745], [9.848, 0.47, 6.368], [8.602, 4.996, 0.255], [12.298, 12.175, 6.878], [13.686, 3.984, 2.664], [12.193, 2.507, 10.306], [7.142, 11.261, 1.323], [2.236, 0.26, 3.077], [2.544, 6.488, 3.976], [5.561, 6.706, 6.874], [9.236, 3.598, 4.992], [0.697, 11.733, 1.482], [10.402, 4.367, 1.613], [4.619, 13.21, 6.804], [11.389, 8.517, 3.702], [7.282, 14.079, 3.907], [1.53, 12.583, 6.184], [7.951, 7.503, 9.181], [9.254, 12.234, 8.939], [13.932, 8.981, 7.837], [1.55, 3.156, 14.215], [8.197, 9.68, 6.145], [10.875, 7.729, 7.439], [12.523, 2.251, 13.913], [1.556, 2.447, 11.071], [4.311, 8.099, 2.167], [6.664, 9.367, 4.457], [12.971, 9.178, 0.235], [7.148, 10.298, 11.026], [8.071, 8.512, 12.359], [14.036, 1.084, 5.651], [6.75, 3.374, 3.181], [1.106, 5.762, 9.62], [10.092, 11.845, 3.617], [13.693, 5.657, 1.043], [3.362, 12.978, 10.104], [10.216, 8.412, 9.597], [3.318, 9.367, 11.482], [12.137, 9.85, 10.853], [5.408, 13.991, 1.365], [11.143, 7.798, 14.047], [11.217, 3.671, 6.324], [5.733, 13.028, 10.227], [1.898, 2.286, 8.725], [5.261, 5.029, 0.209], [4.388, 7.473, 8.825], [2.126, 6.446, 13.087], [12.041, 12.977, 0.758], [8.214, 13.547, 12.51], [4.403, 1.019, 12.583], [0.64, 8.389, 5.855], [5.132, 8.666, 14.336], [6.13, 4.463, 7.572], [6.762, 2.311, 10.297], [4.501, 9.677, 5.612], [10.201, 4.747, 8.135], [1.207, 10.42, 8.829], [8.957, 1.973, 9.59], [0.775, 0.374, 11.753], [11.035, 1.161, 2.886], [10.122, 4.925, 11.647], [8.392, 9.292, 1.559], [2.965, 11.259, 1.645], [0.38, 11.479, 12.28], [4.54, 4.841, 3.795], [4.401, 4.635, 10.984], [11.561, 6.336, 4.636], [6.623, 0.007, 7.178], [3.897, 1.28, 0.492], [0.637, 4.488, 6.036], [13.921, 10.851, 3.362]]}}, "run_times": ["melt and quench on a learned NEP in LAMMPS, and an anneal on PET-MAD-S 1.6, 6 runs (100 atoms): 739 to 891 s each on 4 vCPUs (AMD EPYC, Intel Xeon).", "r²SCAN+rVV10 relaxation in VASP, 6 runs (100 atoms): 879 to 1,586 s each on 16 vCPUs (AMD EPYC, Intel Xeon).", "r²SCAN response to a field in VASP, 4 runs (100 atoms): 2,341 to 4,036 s each on 16 vCPUs (AMD EPYC, Intel Xeon).", "r²SCAN+rVV10 force constants in VASP, 4 runs (100 atoms): 465 to 912 s each on 16 vCPUs (AMD EPYC, Intel Xeon).", "r²SCAN+rVV10 elastic constants in VASP, 5 runs (100 atoms): 664 to 1,295 s each on 16 vCPUs (AMD EPYC).", "HSE06 levels in VASP, 4 runs (100 atoms): 184 to 264 s each on 16 vCPUs (AMD EPYC).", "r²SCAN optical spectrum in VASP, 4 runs (100 atoms): 566 to 880 s each on 16 vCPUs (AMD EPYC).", "r²SCAN+rVV10 elastic constants in VASP, with no result: 336 s on 16 vCPUs (AMD EPYC)."]}